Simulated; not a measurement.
{"formula": "VFe4Au", "space_group": "F-43m", "property": "Bader charges", "method": {"name": "r²SCAN, with Bader's analysis of the density", "program": "our DFT code", "known_error": "In our tests on over 100 crystals, our DFT code's and VASP's mean charges of an element differed by 0.01 e in the median, and by about 0.3 e at most, in perchlorates, where our DFT code's match a calculation with all the electrons."}, "notes": ["A Bader charge is not an oxidation state: in a salt it's usually smaller, and in an alloy it also counts how the atoms share the space.", "Our own script averages the atoms' charges, and gives any maximum of the density on a bond between two like atoms of a non-metal or metalloid to those atoms.", "Electrons between the atoms, as in an electride, count as an atom's unless the density has a maximum there.", "The values leave out spin–orbit coupling.", "The remaining notes are on the crystal's structure and ground state.", "r²SCAN puts the magnetic metals Cr, Fe and Co too low in energy beside many of their compounds, so one that has been made can seem unstable, most of all where that element is among its competing phases.", "r²SCAN can give a metal moments that are too large, or that the real one lacks, and can choose the wrong order."], "structure": {"cell": {"a": 6.817}, "sites": [["V", "4a", 0, 0, 0], ["Fe", "16e", 0.6259, 0.6259, 0.6259], ["Au", "4c", 0.25, 0.25, 0.25]], "relaxed_in": "r²SCAN", "starting_structure": "a calculated one from the Alexandria database"}, "values": {"mean_charges_e": {"V": 1.03, "Fe": -0.02, "Au": -0.96}, "mean_basin_volumes_Å3": {"V": 11.3, "Fe": 11.9, "Au": 20.1}}, "ground_state": {"method": "r²SCAN", "program": "our DFT code", "energy_above_hull_meV_per_atom": 79, "magnetic_order": "ferrimagnetic"}, "run_times": {"this_property": ["Our DFT code, r²SCAN single point with Bader charges (6 atoms, 10×10×10 k-mesh, spin-polarised): 57 s on 4 vCPUs (Intel Xeon)."]}}